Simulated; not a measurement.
{"formula": "Li2MnSnBr6", "space_group": "R3", "property": "orbital make-up of the electronic states", "method": {"name": "r²SCAN+U+rVV10 (U = 1.7 eV on Mn), with Löwdin's projections of the states", "program": "our DFT code", "known_error": "In our tests on eleven compounds of Cr to Ni, VASP's U, which acts on other orbitals than our DFT code's, gave the d states 1 to 9 points more of the valence edge, in one made the lowest empty state another band's, and moved the d states' centre up by up to 0.4 eV and the anion's p down by up to 0.6 in the five where those were compared, while another choice of orbitals often changes a share by 10 to 60% of itself."}, "notes": ["Our DFT code projects the states on free atoms' orbitals, made orthogonal by Löwdin's method, and our own script averages over energy, so counts and shares are approximate.", "A shell's centre is the mean energy of the middle 80% of its filled states, over all its element's atoms, and its marks are the means around their 10% and 90% points. Its count includes its share of the bonds, so a formally empty shell has one too.", "Energies are from the valence-band top, and states are counted down to −12 eV, or −17 for Sn 5s, Sn 5p and Br 4p. A shell may have gaps between its marks, so its centre is a mean and needn't be a level. Weight in a distant band can pull a mark far out, and the centre too.", "The U lowers the filled states of the shell that it acts on and raises the empty ones, so these figures depend on its size.", "The shares of the highest filled and the lowest empty state are means over any states that are degenerate with them. Those within 0.3 eV can differ, since a flatter band nearby can outweigh that state.", "The rest of the states lies in shells that aren't named, such as most elements' outer s, or in no orbital, as between the atoms. Most metals' empty p shells aren't projected on, so their neighbours' counts and shares take in part of that weight.", "These states are calculated without spin–orbit coupling, which would split Br 4p and Sn 5p.", "The remaining notes are on the crystal's structure and ground state.", "In our tests on five chlorides and bromides, the gap in r²SCAN with a U was up to 1.5 eV too narrow.", "With spin–orbit coupling a gap in r²SCAN+U+rVV10 is usually too narrow, so it needn't be nearer the real one than the gap without.", "r²SCAN+U+rVV10 can choose the wrong magnetic order, or give one to a crystal that really has none."], "structure": {"cell": {"a": 6.914, "c": 19.048}, "sites": [["Li", "3a", 0, 0, 0], ["Li", "3a", 0, 0, 0.4943], ["Mn", "3a", 0, 0, 0.6858], ["Sn", "3a", 0, 0, 0.191], ["Br", "9b", 0.0019, 0.3382, 0.7548], ["Br", "9b", 0.0139, 0.631, 0.2611]], "relaxed_in": "r²SCAN+U+rVV10 (U = 1.7 eV on Mn)", "starting_structure": "a calculated one from the Alexandria database"}, "values": {"filled_shells": {"Mn 3d": {"electrons_per_atom": 5.2, "centre_eV": -3.78, "lower_mark_eV": -4.5, "upper_mark_eV": -1.7}, "Sn 5s": {"electrons_per_atom": 2.0, "centre_eV": -4.96, "lower_mark_eV": -7.1, "upper_mark_eV": -0.2}, "Sn 5p": {"electrons_per_atom": 1.4, "centre_eV": null, "lower_mark_eV": null, "upper_mark_eV": -2.0}, "Br 4p": {"electrons_per_atom": 5.6, "centre_eV": -2.44, "lower_mark_eV": -4.1, "upper_mark_eV": -1.1}}, "shares_within_0.3_eV_of_the_valence_band_top_percent": {"Br 4p": 70, "Sn 5s": 24, "Mn 3d": 4, "the rest": 2}, "shares_within_0.3_eV_of_the_conduction_band_bottom_percent": {"Sn 5p": 42, "Mn 3d": 34, "Br 4p": 9, "the rest": 14}, "shares_of_the_highest_filled_state_percent": {"Br 4p": 69, "Sn 5s": 24, "Mn 3d": 5, "the rest": 1}, "shares_of_the_lowest_empty_state_percent": {"Sn 5p": 45, "Mn 3d": 25, "Br 4p": 9, "the rest": 21}}, "ground_state": {"method": "r²SCAN+U+rVV10", "program": "our DFT code", "energy_above_hull_meV_per_atom": 40, "magnetic_order": "antiferromagnetic"}, "notes_on_the_results": {"notes": ["Part of Sn 5p lies far down, among the s bands, which pull its lower mark down to −14.4 eV, and can pull its centre too, which comes out at −4.45 eV, so neither is given as a value."]}, "run_times": {"this_property": ["Our DFT code, r²SCAN+U+rVV10 single point with density of states (20 atoms, 48 k-points, 405-point k-mesh for the density of states, spin-polarised): 5.2 min on 16 vCPUs (Intel Xeon)."]}}